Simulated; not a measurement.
{"property": "binding energies and charge levels of a defect pair", "host": "silicon", "formula": "Si", "space_group": "Fd-3m", "defect": "As on a site of Si next to Ge on a site of Si", "symbol": "As_Si–Ge_Si", "method": "The defects' values and the gaps are calculated by DFT, and not measured. The main ones are the hybrid HSE06's, with r²SCAN's beside them where those were obtained. The program is the DFT code, a plane-wave PAW code, at 420 eV, with one mean-value k-point in each supercell. In every functional the cell is held at r²SCAN's lattice, and the host's sites and the distances between them are r²SCAN's. At each charge r²SCAN relaxed many starts in the small cell (sites, bonds made or broken, spins and random moves), and the best of those in the main cell. HSE06 then relaxed the best few at the charges that might be stable, with further starts where a carrier might settle on one atom. In the main cell the lowest states' energies add r²SCAN's change from that k-point to a 2×2×2 mesh. Charged cells have Kumagai and Oba's correction (Phys. Rev. B 89, 195205), by our own code, with the static permittivity. Band edges are the perfect crystal's in the same functional, a hybrid's from a coarse mesh plus r²SCAN's change to a fine one, and they aren't shifted to the measured gap. As a check of the size, r²SCAN's lowest structures were relaxed again in the large cell. There is no spin–orbit coupling, dispersion term or vibrational energy. Each run's spin is collinear and fixed. Open shells with no net spin were tried only on dangling bonds in a covalent crystal, or where some moments had turned over by themselves. Holes on separate anions were mostly tried only with parallel spins, so their net spin is undecided.", "known_error": "Against 60 measured levels of pairs, most of them in Si and none a deep one in an oxide, this method's HSE06 missed by 0.09 eV on average and by at most 0.42, so close levels or spins may be in the wrong order, and 14 of the 60 came out metastable or at or beyond a band's edge. Against 18 measured binding energies HSE06 missed by 0.21 eV on average and by at most 0.74, nearly always binding too strongly. Other functionals' values weren't checked against measurements. Levels in wide-gap oxides and nitrides are probably less sure, since they move with the share of exact exchange. The large cell moved about 95% of r²SCAN's levels and bindings by 0.09 eV or less, though it tends to move a layered host's further. Searching 61 defects again, with three times the random moves, found a lower state in HSE06 for 5 of them, by 0.2 to 0.5 eV, and at 7 of 183 stable charges.", "definitions": "The two parts are nearest neighbours of their kinds of site, and an interstitial lies beside its partner or on an atom beside it. A binding energy is the separate parts' energy less the pair's, so it's positive where they attract. At a fixed charge the parts share it in the cheapest way that their counted states allow, which may leave a hole (h⁺) or an electron (e⁻) to the crystal. At a given Fermi level each has its own stable charge, and electrons come and go at that level. A neutral defect is the lowest of its neutral state and its charged ones with their carriers given to the crystal, at the band's edge or self-trapped. Each charge has the lowest sites, shape and spin that were found for it, so a level may join states on unlike sites. Levels are thermodynamic. Stable charges, structures and unlabelled values are HSE06's. A level at or just beyond an edge is of a localised state, and may lie inside the real gap, above all where HSE06's is too narrow. Another functional's values are for the same charges, from its own valence band, and may lie outside its own gap. They're left out where no such state was obtained in it, or its lowest isn't counted. A state isn't counted if a carrier has over 30% of its weight spread on the far half of the atoms, so shallow, hydrogen-like levels are missing, and such a donor or acceptor shows as charged across the gap. Nor is one in which the host breaks down at an extreme charge, by joining its anions with more holes than the parts bring or by further atoms leaving their sites, though most that have a milder charge's shape do count, as do most pairs with v_O at +2. Such states weren't searched in full. A state's energy is its cell's less the perfect cell's, with its electrons exchanged at the valence band's top and no reservoir for its atoms. Its nearest atoms are in Å from its middle. An atom's moment is the spin in its share of the cell, which can be a neighbour's dangling bond's. A small v is a vacancy.", "notes_with_values_in_HSE06_unless_they_name_another_method": [], "band_gap_eV": {"HSE06": 1.14, "r2SCAN": 0.77}, "binding_energies": {"at_fixed_charge": [{"reaction": "As_Si(+1) + Ge_Si(0) → As_Si–Ge_Si(+1)", "binding_eV": {"HSE06": 0.01, "r2SCAN": 0.01, "r2SCAN_in_the_large_cell": 0.01}}], "by_fermi_level_in_HSE06": [{"fermi_level": "the valence band's top", "reaction": "As_Si(+1) + Ge_Si(0) → As_Si–Ge_Si(+1)", "binding_eV": {"HSE06": 0.01}}, {"fermi_level": "mid-gap", "reaction": "As_Si(+1) + Ge_Si(0) → As_Si–Ge_Si(+1)", "binding_eV": {"HSE06": 0.01}}, {"fermi_level": "the conduction band's bottom", "reaction": "As_Si(+1) + Ge_Si(0) → As_Si–Ge_Si(+1)", "binding_eV": {"HSE06": 0.01}}], "between_neutral_defects_in_HSE06": {"binding_eV": {"HSE06": 0.01}, "with_their_carriers_in_the_crystal": ["As_Si–Ge_Si(+1)", "As_Si(+1)"]}, "further_apart_in_r2SCAN": {"charge": 1, "about": "Some pairings beyond nearest neighbours, on the nearest pair's kinds of site, each relaxed once at its spin, with no search. A negative energy means that it's bound more strongly.", "pairings": [{"sites_apart_Å": 3.85, "energy_above_the_nearest_pair_eV": {"r2SCAN": 0.0}}, {"sites_apart_Å": 4.52, "energy_above_the_nearest_pair_eV": {"r2SCAN": 0.01}}, {"sites_apart_Å": 5.45, "energy_above_the_nearest_pair_eV": {"r2SCAN": 0.0}}]}}, "stable_charges_in_HSE06": [1], "charge_transition_levels": [], "parts_alone": {"As_Si": {"stable_charges_in_HSE06": [1], "charge_transition_levels": []}, "Ge_Si": {"stable_charges_in_HSE06": [0], "charge_transition_levels": []}}, "states": [{"method": "HSE06, with r²SCAN's change to the finer mesh in its energy", "charge": 1, "stable_for_fermi_levels_eV": [0.0, 1.14], "net_spin_μB": 0, "structure": "One As lies on a 4-fold site of Si, with 3 Si at 2.41 Å and 1 Ge at 2.48 Å. One Ge lies on a 4-fold site of Si, with 3 Si at 2.40 Å and 1 As at 2.48 Å. Those two atoms are 2.48 Å apart.", "energy_eV": {"HSE06": -7880.975}, "of_which_Kumagai_Oba_correction_eV": 0.144, "nearest_atoms": ["As -0.72 0.71 0.72", "Ge 0.72 -0.71 -0.72", "Si 2.06 -2.06 0.74", "Si -0.74 -2.06 -2.06", "Si 2.06 0.74 -2.06", "Si -2.10 2.10 -0.70", "Si 0.70 2.10 2.10", "Si -2.10 -0.70 2.10"]}], "search": {"charges_tried": [-1, 0, 1, 2, 3], "r2SCAN_relaxations_in_the_small_cell": 183, "r2SCAN_relaxations_in_the_main_cell": 5, "HSE06_relaxations": 2}, "host_crystal": {"lattice": "relaxed in r²SCAN", "primitive_cell_Å": ["0.0000 2.7221 -2.7221", "-2.7221 -2.7221 0.0000", "0.0000 2.7221 2.7221"], "atoms_Å": ["Si -2.0415 0.6805 -2.0416", "Si -0.6805 2.0416 2.0416"], "static_permittivity_in_r2SCAN_xx_yy_zz": [11.7, 11.7, 11.7], "supercells": {"small": {"atoms": 64, "nearest_image_Å": 10.9}, "main": {"atoms": 216, "nearest_image_Å": 16.3, "matrix": [[-3, -6, -3], [-3, 0, 3], [-3, 0, -3]], "k_point": [0.23, -0.23, -0.25]}, "large": {"atoms": 512, "nearest_image_Å": 21.8}}}, "run_times": ["search of many r²SCAN relaxations, four at a time, in the small cell, 8 runs (64 atoms): 302 to 1,005 s each on 16 vCPUs (AMD EPYC).", "r²SCAN relaxation, in the main cell, 9 runs: 70 to 170 s each on 8 vCPUs (AMD EPYC).", "HSE06 band edges, in the primitive cell (2 atoms): 7 s on 32 vCPUs (AMD EPYC).", "r²SCAN band edges, in the primitive cell, 2 runs (2 atoms): 6 to 14 s each on 32 vCPUs (AMD EPYC).", "HSE06 relaxation, in the main cell, 3 runs: 7 to 16 s each on one H100.", "r²SCAN single point, in the main cell on 2×2×2 k-points, 8 runs: 87 to 292 s each on 16 vCPUs (AMD EPYC, Intel Xeon).", "r²SCAN single point, in the main cell, 2 runs: 59 to 133 s each on 8 vCPUs (AMD EPYC).", "r²SCAN relaxation, in the large cell: 113 s on 32 vCPUs (AMD EPYC).", "r²SCAN relaxation, in the large cell, 2 runs: 8 to 14 s each on one H100."]}